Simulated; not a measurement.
{"formula": "Ca2CdSnCl8", "space_group": "P2/m", "property": "electric field gradients and quadrupole couplings", "method": {"name": "r²SCAN+rVV10", "program": "dft", "known_error": "In our tests on 74 crystals, 83 quadrupole couplings of various elements lay typically 10% from the measured ones, and within 25% four times in five, though small ones can be far off."}, "notes": ["The gradients are for atoms at rest. Vzz is the tensor's principal value of largest size. A coupling is the size of eQVzz/h, for the isotope's tabulated quadrupole moment Q (Stone, IAEA, INDC(NDS)-0833, 2021). A site's number counts its element's sites in the structure's order.", "Spin–orbit coupling is left out, which can move the gradients at and beside Sn. In our tests it moved some heavy elements' by next to nothing, and Bi's in Bi₂Se₃ by over half.", "The remaining notes are on the crystal's structure and ground state.", "The gap of a halide in r²SCAN+rVV10 is typically 25 to 35% too narrow, by our tests."], "caution": "Some of these results are doubtful; see the notes after them.", "values": {"sites": {"Ca": {"Vzz_1e21_V_per_m2": -0.76, "asymmetry": 0.76, "isotope": "43Ca", "quadrupole_coupling_size_MHz": 0.752, "highest_NQR_line_MHz": 0.151}, "Cd": {"Vzz_1e21_V_per_m2": 1.83, "asymmetry": 0.88}, "Sn": {"Vzz_1e21_V_per_m2": 2.77, "asymmetry": 0.6}, "Cl1": {"Vzz_1e21_V_per_m2": 7.31, "asymmetry": 0.87, "Vzz_axis": "towards a neighbouring Cd", "isotope": "35Cl", "quadrupole_coupling_size_MHz": 14.4, "highest_NQR_line_MHz": 8.07}, "Cl2": {"Vzz_1e21_V_per_m2": -5.16, "asymmetry": 0.94, "Vzz_axis": "at 79° to its shortest bond (to Ca)", "isotope": "35Cl", "quadrupole_coupling_size_MHz": 10.2, "highest_NQR_line_MHz": 5.8}, "Cl3": {"Vzz_1e21_V_per_m2": -8.16, "asymmetry": 0.41, "Vzz_axis": "at 86° to its shortest bond (to Cd)", "isotope": "35Cl", "quadrupole_coupling_size_MHz": 16.1, "highest_NQR_line_MHz": 8.28}}}, "structure": {"cell": {"a": 6.145, "b": 8.269, "c": 6.436, "beta": 89.96}, "sites": [["Ca", "2i", 0, 0.2433, 0], ["Cd", "1g", 0.5, 0, 0.5], ["Sn", "1h", 0.5, 0.5, 0.5], ["Cl", "2m", 0.2463, 0, 0.1635], ["Cl", "2n", 0.2356, 0.5, 0.1443], ["Cl", "4o", 0.2597, 0.233, 0.6549]], "relaxed_in": "r²SCAN+rVV10", "starting_structure": "a calculated one from the Alexandria database"}, "ground_state": {"method": "r²SCAN+rVV10", "program": "dft", "energy_above_hull_meV_per_atom": 35, "magnetic_order": "none"}, "notes_on_the_results": {"notes": ["By Löwdin's projections, Cl1's p orbital along the axis of Vzz holds 1.82 electrons, and the two across it 1.89 each on average; Cl2's p orbital along the axis of Vzz holds 1.91 electrons, and the two across it 1.81 each on average; Cl3's p orbital along the axis of Vzz holds 1.94 electrons, and the two across it 1.81 each on average. These counts move charge from anions to cations, so they compare only between sites with like neighbours, and to about 0.03 electron. In our tests an imbalance of under 0.2 electron followed the gradient poorly.", "Where the asymmetry is near 1, Vzz's sign and axis say little."]}, "run_times": {"this_property": ["r²SCAN+rVV10 single point with electric field gradients (12 atoms, 108 k-points): 12 s on 16 vCPUs (Intel Xeon).", "r²SCAN+rVV10 single point (12 atoms, 108 k-points): 13 s on 16 vCPUs (Intel Xeon).", "Together these used 6.7 vCPU-minutes."]}}